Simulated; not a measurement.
{"formula": "La3MgAlS7", "space_group": "P6_3", "property": "electric field gradients and quadrupole couplings", "method": {"name": "r²SCAN", "program": "dft", "known_error": "In our tests on 74 crystals, 83 quadrupole couplings of various elements lay typically 10% from the measured ones, and within 25% four times in five, though small ones can be far off."}, "notes": ["The gradients are for atoms at rest. Vzz is the tensor's principal value of largest size. A coupling is the size of eQVzz/h, for the isotope's tabulated quadrupole moment Q (Stone, IAEA, INDC(NDS)-0833, 2021). A site's number counts its element's sites in the structure's order.", "The remaining notes are on the crystal's structure and ground state.", "The gap in r²SCAN is typically 20 to 30% too narrow, by our tests."], "caution": "Some of these results are doubtful; see the notes after them.", "values": {"sites": {"La": {"Vzz_1e21_V_per_m2": 10.3, "asymmetry": 0.87, "isotope": "139La", "quadrupole_coupling_size_MHz": 51.3, "highest_NQR_line_MHz": 10.1}, "Mg": {"Vzz_1e21_V_per_m2": -0.089, "asymmetry": 0.0, "isotope": "25Mg", "quadrupole_coupling_size_MHz": 0.428, "highest_NQR_line_MHz": 0.128}, "Al": {"Vzz_1e21_V_per_m2": -0.42, "asymmetry": 0.0, "Vzz_axis": "along c (towards a neighbouring S)", "isotope": "27Al", "quadrupole_coupling_size_MHz": 1.5, "highest_NQR_line_MHz": 0.449}, "S1": {"Vzz_1e21_V_per_m2": 3.89, "asymmetry": 0.0, "isotope": "33S", "quadrupole_coupling_size_MHz": 6.53, "highest_NQR_line_MHz": 3.27}, "S2": {"Vzz_1e21_V_per_m2": 1.74, "asymmetry": 0.6, "isotope": "33S", "quadrupole_coupling_size_MHz": 2.91, "highest_NQR_line_MHz": 1.54}, "S3": {"Vzz_1e21_V_per_m2": 3.82, "asymmetry": 0.06, "isotope": "33S", "quadrupole_coupling_size_MHz": 6.41, "highest_NQR_line_MHz": 3.21}}}, "structure": {"cell": {"a": 10.253, "c": 6.111}, "sites": [["La", "6c", 0.139, 0.3759, 0], ["Mg", "2a", 0, 0, 0.2898], ["Al", "2b", "1/3", "2/3", 0.4203], ["S", "2b", "1/3", "2/3", 0.7837], ["S", "6c", 0.0882, 0.234, 0.5463], ["S", "6c", 0.1032, 0.5836, 0.2743]], "relaxed_in": "r²SCAN", "starting_structure": "a calculated one from the Materials Project"}, "ground_state": {"method": "r²SCAN", "program": "dft", "energy_above_hull_meV_per_atom": 0, "magnetic_order": "none"}, "notes_on_the_results": {"notes": ["By Löwdin's projections, Al's p orbital along the axis of Vzz holds 0.57 electrons, and the two across it 0.55 each on average. These counts move charge from anions to cations, so they compare only between sites with like neighbours, and to about 0.03 electron. So small an imbalance says little about the gradient.", "Where the asymmetry is near 1, Vzz's sign and axis say little."]}, "run_times": {"this_property": ["r²SCAN single point with electric field gradients (24 atoms, 96 k-points): 15 s on 16 vCPUs (Intel Xeon).", "r²SCAN single point (24 atoms, 96 k-points): 17 s on 16 vCPUs (AMD EPYC).", "Together these used 8.5 vCPU-minutes."]}}